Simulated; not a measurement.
{"formula": "Ba3LaHf2O9", "space_group": "P-3m1", "property": "electric field gradients and quadrupole couplings", "method": {"name": "r²SCAN", "program": "dft", "known_error": "In our tests on 74 crystals, none a known magnet or with a U, 83 quadrupole couplings lay typically 10% from the measured ones, but small ones can be far off, and in four salts with nearly degenerate d orbitals Fe's Mössbauer splittings were mostly 1.6 to 3 times too large."}, "notes": ["The gradients are for atoms at rest. Vzz is the tensor's principal value of largest size. A coupling is the size of eQVzz/h, for the isotope's tabulated quadrupole moment Q (Stone, IAEA, INDC(NDS)-0833, 2021). A site's number counts its element's sites in the structure's order.", "Spin–orbit coupling is left out, which can move the gradients at and beside Hf. In our tests it moved some heavy elements' by next to nothing, and Bi's in Bi₂Se₃ by over half.", "The gradients are those of the magnetic state, whose order, uneven filling of the orbitals or slight distortion can give a site a gradient or an asymmetry that the structure's symmetry forbids. Where it makes a site's atoms differ, the largest is given. An NQR line leaves out the hyperfine field of that order, which would split it.", "The remaining notes are on the crystal's structure and ground state.", "r²SCAN can give a metal moments that are too large, or that the real one lacks, and can choose the wrong order."], "caution": "Some of these results are doubtful; see the notes after them.", "structure": {"cell": {"a": 6.093, "c": 7.581}, "sites": [["Ba", "1a", 0, 0, 0], ["Ba", "2d", "1/3", "2/3", 0.3228], ["La", "1b", 0, 0, 0.5], ["Hf", "2d", "1/3", "2/3", 0.8437], ["O", "3e", 0.5, 0, 0], ["O", "6i", 0.1761, 0.8239, 0.6871]], "relaxed_in": "r²SCAN", "starting_structure": "a calculated one from the Alexandria database"}, "values": {"sites": {"Ba1": {"Vzz_1e21_V_per_m2": 1.47, "asymmetry": 0.0, "isotope": "137Ba", "quadrupole_coupling_size_MHz": 8.37, "highest_NQR_line_MHz": 4.18}, "Ba2": {"Vzz_1e21_V_per_m2": 1.33, "asymmetry": 0.0, "isotope": "137Ba", "quadrupole_coupling_size_MHz": 7.6, "highest_NQR_line_MHz": 3.8}, "La": {"Vzz_1e21_V_per_m2": -3.96, "asymmetry": 0.0, "Vzz_axis": "along c", "isotope": "139La", "quadrupole_coupling_size_MHz": 19.7, "highest_NQR_line_MHz": 4.23}, "Hf": {"Vzz_1e21_V_per_m2": 1.83, "asymmetry": 0.0, "isotope": "177Hf", "quadrupole_coupling_size_MHz": 149, "highest_NQR_line_MHz": 32.0}, "O1": {"Vzz_1e21_V_per_m2": 0.63, "asymmetry": 1.0, "isotope": "17O", "quadrupole_coupling_size_MHz": 0.388, "highest_NQR_line_MHz": 0.103}, "O2": {"Vzz_1e21_V_per_m2": -3.2, "asymmetry": 0.1, "isotope": "17O", "quadrupole_coupling_size_MHz": 1.98, "highest_NQR_line_MHz": 0.593}}}, "ground_state": {"method": "r²SCAN", "program": "dft", "energy_above_hull_meV_per_atom": 118, "magnetic_order": "ferromagnetic"}, "notes_on_the_results": {"notes": ["At Ba1, Ba2, Hf, O1 and O2, a coarser mesh of k-points may change the gradient by up to a quarter, or by 0.04 × 10²¹ V/m² where it is small.", "Where the asymmetry is near 1, Vzz's sign and axis say little.", "The remaining notes are on the crystal's structure and ground state.", "The ground state's Fermi level lies about 0.2 eV below a gap of about 4.4 eV, with 1 hole between them for every 15 atoms. The crystal's carriers and moments are those of holes in its anions' p bands. A functional without exact exchange spreads such holes too far, and so can a hybrid on the same symmetric structure. A real crystal would probably trap them, on single anions or in bonds between two, and not be a magnetic metal."]}, "run_times": {"this_property": ["r²SCAN single point with electric field gradients, 2 runs (15 atoms, spin-polarised): 47 s (448 k-points) and 1.9 min (972 k-points) on 16 vCPUs (Intel Xeon)."]}}